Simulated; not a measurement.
{"formula": "BaCo(CO3)F2", "space_group": "P6_3", "property": "a calculation that gave no result", "of": {"calculation": "magnetocrystalline anisotropy", "settings": {"functional": "r2SCAN", "self-consistent": false}}, "method": {"name": "magnetocrystalline anisotropy, for the crystal as relaxed in r²SCAN+U (U = 2.3 eV on Co)", "program": "dft"}, "notes": ["The remaining notes are on the crystal's structure and ground state.", "In our tests on oxides, the gap in r²SCAN with a U missed measured ones by 0.5 eV on average, and was about as often too wide as too narrow.", "r²SCAN+U can choose the wrong magnetic order, or give one to a crystal that really has none.", "With a U, an order of the d orbitals can distort a crystal far more than it really does."], "structure": {"cell": {"a": 4.866, "c": 9.827}, "sites": [["Ba", "2a", 0, 0, 0], ["Co", "2b", "1/3", "2/3", 0.248], ["C", "2b", "1/3", "2/3", 0.7585], ["O", "6c", 0.1082, 0.3768, 0.7583], ["F", "2b", "1/3", "2/3", 0.0482], ["F", "2b", "1/3", "2/3", 0.4575]], "relaxed_in": "r²SCAN+U (U = 2.3 eV on Co)", "starting_structure": "a calculated one from the Open Quantum Materials Database"}, "ground_state": {"method": "r²SCAN+U", "program": "dft", "energy_above_hull_meV_per_atom": 11, "magnetic_order": "antiferromagnetic"}, "notes_on_the_results": {"notes": ["The anisotropy is not settled, since the spins' response to spin–orbit coupling comes out unstable. An unstable response may be the method's fault, or the calculated collinear order may be no minimum.", "The remaining notes are on the crystal's structure and ground state.", "The crystal's relaxation began in space group P6_3/m with 16 atoms in the primitive cell, and didn't keep that symmetry."]}, "run_times": {"this_calculation": ["r²SCAN single point with force-theorem magnetic anisotropy, stopped by an error, 3 runs (32 atoms, 45 k-points, spin-polarised): 1.8 to 2.7 min each on 16 vCPUs (AMD EPYC), summing to 6.6 min."]}}